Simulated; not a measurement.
{"formula": "BaMgBi3", "space_group": "Pbcm", "property": "orbital make-up of the electronic states", "method": {"name": "r²SCAN+rVV10, with Löwdin's projections of the states", "program": "our DFT code", "known_error": "In our tests on 61 crystals, our DFT code and VASP agreed within 0.05 eV on a centre and 1 point on a share nine times in ten, but another choice of orbitals often changes a share by 10 to 60% of itself, and typically moves a centre by 0.1 eV, or by 0.3 for an early metal's d and 0.7 for a metal's p."}, "notes": ["Our DFT code projects the states on free atoms' orbitals, made orthogonal by Löwdin's method, and our own script averages over energy, so counts and shares are approximate.", "A shell's centre is the mean energy of the middle 80% of its filled states, over all its element's atoms, and its marks are the means around their 10% and 90% points. Its count includes its share of the bonds, so a formally empty shell has one too.", "Energies are from the Fermi level, and states are counted down to −17 eV. A shell may have gaps between its marks, so its centre is a mean and needn't be a level. Weight in a distant band can pull a mark far out, and the centre too.", "Densities of states are of both spins, and are converged to about 5%, except beside narrow peaks and in dips. Those at the Fermi level are averaged over about 0.1 eV, so beside a steep edge they take in its tail.", "The rest of the states lies in shells that aren't named, such as most elements' outer s, or in no orbital, as between the atoms. Most metals' empty p shells aren't projected on, so their neighbours' counts and shares take in part of that weight.", "The empty d shell of Ba is projected on for the shares, and not for the counts.", "The d shell of Ba is wide enough to take in part of the neighbours' states, so its weight at the Fermi level can be too high.", "These states are calculated without spin–orbit coupling, which would split Ba 5p and Bi 6p."], "structure": {"cell": {"a": 15.088, "b": 6.541, "c": 6.753}, "sites": [["Ba", "4d", 0.1895, 0.0115, 0.25], ["Mg", "4c", 0.6016, 0.25, 0], ["Bi", "4c", 0.9951, 0.25, 0], ["Bi", "4d", 0.2802, 0.505, 0.25], ["Bi", "4d", 0.4318, 0.1927, 0.25]], "relaxed_in": "r²SCAN+rVV10", "starting_structure": "a calculated one from the Alexandria database"}, "values": {"filled_shells": {"Ba 5p": {"electrons_per_atom": 6.0, "centre_eV": -13.64, "lower_mark_eV": -13.8, "upper_mark_eV": -13.1}, "Bi 6s": {"electrons_per_atom": 1.9, "centre_eV": -10.6, "lower_mark_eV": -12.1, "upper_mark_eV": -7.7}, "Bi 6p": {"electrons_per_atom": 3.9, "centre_eV": -2.11, "lower_mark_eV": -5.0, "upper_mark_eV": -0.5}}, "states_at_the_fermi_level_per_eV_per_atom": 0.34, "mean_states_per_eV_per_atom_in_ranges_from_the_fermi_level": {"−1.5 to 0 eV": 0.64, "−0.3 to 0 eV": 0.47, "0 to 0.3 eV": 0.21, "0 to 1.5 eV": 0.39}, "shares_at_the_fermi_level_percent": {"Bi 6p": 71, "Ba 5d": 24, "Bi 6s": 2, "the rest": 4}, "states_at_the_fermi_level_per_eV_per_atom_of_its_element": {"Ba 5d": 0.4, "Bi 6s": 0.012, "Bi 6p": 0.4}}, "ground_state": {"method": "r²SCAN+rVV10", "program": "our DFT code", "energy_above_hull_meV_per_atom": 119, "magnetic_order": "none"}, "notes_on_the_results": {"notes": ["Within 1.5 eV of the Fermi level the density of states, per eV and atom and averaged over about 0.1 eV, is highest (0.80) at −1.05 eV. Within 1.5 eV of the Fermi level it is lowest (0.15) at +0.20 eV.", "The remaining notes are on the crystal's structure and ground state.", "Spin–orbit coupling takes the ground state's density of states at the Fermi level from 0.34 to 0.46 per eV per atom."]}, "run_times": {"this_property": ["Our DFT code, r²SCAN+rVV10 single point with density of states, 2 runs (20 atoms, 108 k-points, 500-point k-mesh for the density of states): 2.2 to 2.6 min each on 16 vCPUs (Intel Xeon).", "Of these, the runs added for the analysis of the shells (methods run: r²SCAN+rVV10) used 42 vCPU-minutes.", "Of these, the runs added for the analysis of the Fermi level (methods run: r²SCAN+rVV10) used 36 vCPU-minutes.", "A calculation may also rest on runs that weren't added for it."]}}